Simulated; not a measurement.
{"formula": "Ca3Ga2P4", "space_group": "C2/c", "property": "point defect", "of": {"defect": "Mg on Ga's site"}, "method": {"name": "HSE06 supercell at one k-point, with the atoms held where r²SCAN left them after a search in PBEsol, and corrected for its size", "program": "VASP 6.6.1, with our DFT code for the band gap and the permittivities, and pydefect 0.10.1 for the correction", "known_error": "Only two deep acceptors' levels were checked, which were 0.06 and 0.13 eV deeper than measured."}, "notes": ["Charges from +1 to −1 were calculated, in a supercell of 54 atoms whose images lie 9.9 Å apart. There, at one mean-value k-point, away from Γ, VASP relaxed seven defect structures with PBEsol, and then, with r²SCAN, the best at each charge that the defect held. A relaxation stops, often at its first step in the second functional, once it is predicted to gain under 4 meV more in the first or 8 meV in the second, and that gain is counted. One that runs out of steps may have up to 50 meV left. The size correction (after Kumagai and Oba) uses a static permittivity of 15 to 24 by axis.", "Only the nearest neighbours are listed, so longer bonds may be left out.", "A shallow level's depth isn't the hybrid's own, since the model takes its mass and permittivity from the study in r²SCAN.", "The remaining notes are on the crystal's structure and ground state.", "The gap in r²SCAN is typically 20 to 30% too narrow, by our tests."], "caution": "Some of these results are doubtful; see the notes after them.", "values": {"host_band_gap_eV": 1.69, "stable_charges": [0, -1], "transition_levels": [{"charges": "0/-1", "above_valence_band_eV": 0.01, "below_conduction_band_eV": 1.67, "kind": "shallow acceptor"}]}, "structure": {"cell": {"a": 12.619, "b": 9.851, "c": 6.454, "beta": 91.02}, "sites": [["Ca", "4e", 0, 0.1004, 0.25], ["Ca", "8f", 0.1215, 0.3728, 0.9759], ["Ga", "8f", 0.2026, 0.1213, 0.5918], ["P", "8f", 0.1141, 0.3279, 0.4785], ["P", "8f", 0.1539, 0.088, 0.9382]], "relaxed_in": "r²SCAN", "starting_structure": "a calculated one from the Materials Project"}, "ground_state": {"method": "r²SCAN", "program": "our DFT code", "energy_above_hull_meV_per_atom": 0, "magnetic_order": "none"}, "notes_on_the_results": {"notes": ["VASP then ran HSE06 on two of the defect's structures and on the perfect cell, with the atoms held. Those are the states that were stable in r²SCAN or might become so, and the hybrid hasn't tested any other charge. The valence-band top is the perfect cell's highest level, moved by r²SCAN's step from its k-point to the true top, and the gap of 1.7 eV is HSE06's by our DFT code.", "As the Fermi level rises through the gap, the defect's charge goes from 0 to −1. (0/−1) is shallow: no deeper state of its hole was found, and a hydrogen-like model with a calculated band mass of 0.35 free-electron masses binds it by roughly 0.014 eV. No positive state was found to be stable in the gap.", "Counting from the valence-band top, the study from r²SCAN's energies, in the same gap, has (0/−1) shallow, about 0.014 eV from the valence-band top by a hydrogen-like model.", "At a charge of −1, it has 4 P at 2.46 to 2.53 Å and 1 Ga at 2.95 Å, where Ga had 4 P at 2.35 to 2.43 Å and 1 Ga at 3.05 Å.", "In HSE06 some of the charge is in a band at a charge of 0, so that state is left out.", "These further numbers aren't settled. A state at a charge of 0 isn't counted, since some of the charge is in a band. If it is counted, then by HSE06's own states, at 0 and −1, (0/−1) lies 0.23 eV inside the valence band. The energy of so spread a hole depends on the cell. At its one k-point, the perfect crystal's highest filled level lies 0.47 eV below the valence-band top, and the hole gains up to 0.11 eV by exchange with itself."]}, "run_times": {"this_property": ["Our DFT code, r²SCAN single point (18 atoms, 24 k-points): 9 s on 4 vCPUs (AMD EPYC).", "Our DFT code, HSE06 single point with band energies (18 atoms, 50 k-points, bands at 3 k-points): 3.1 min on 32 vCPUs (AMD EPYC).", "Our DFT code, r²SCAN single point with band energies (18 atoms, 50 k-points, bands at 4 k-points): 15 s on 4 vCPUs (AMD EPYC).", "Our DFT code, r²SCAN DFPT Γ-point phonons, permittivity and Born charges with their ground state (18 atoms, 72 k-points, further k-points of its own for the field's response): 3.2 min on 16 vCPUs (AMD EPYC).", "pydefect, finite-size charge corrections, 7 runs: 2 to 3 s each on 4 vCPUs, summing to 15 s.", "Its runs, timed or not, include those on the perfect crystal, and the semilocal search for the defect's structures."]}}